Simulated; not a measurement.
{"formula": "PuNi5", "space_group": "P6/mmm", "property": "relaxed structure and formation energy", "method": {"name": "r²SCAN", "program": "dft", "known_error": "On compounds of Pa to Cm in our tests, with or without rVV10, it missed over 50 measured formation enthalpies by 0.07 to 0.08 eV per atom and 147 volumes by 2.2% on average."}, "notes": ["A learned potential took the relaxation's first steps, and DFT finished it. No distortion of lower symmetry was looked for, except any that an order of spins or orbitals brings, so the crystal may be unstable against one.", "The values with spin–orbit coupling rest on a further run, with no atom moved and the spins started along c. All the others leave it out. With Pa to Cm we haven't tested the coupling's effect on the formation energy, which can differ much between functionals.", "The hull is built from a list of measured and predicted phases of these elements, in the same method. Most of those were relaxed by a learned potential and then loosely by DFT, which in a few left the potential's cell as it was.", "In our tests the cohesive energies of 22 transition metals missed by 0.4 eV per atom on average, and a compound carries its elements' errors in proportion.", "In our tests the cohesive energies of Th to Cm missed by up to 1 eV per atom.", "The density takes Pu's mass number as 244.", "The states at the Fermi level are averaged over about 0.1 eV.", "A label such as Ni1 counts that element's sites, in the structure's order.", "A partly filled 5f shell has several states in r²SCAN, and a calculation can end in one that is up to 0.1 eV per atom above the lowest, with another gap and another ranking of the magnetic orders. In our tests, r²SCAN's volumes for metals with moments on plutonium ran from 6% too small to 10% too large.", "The moments on plutonium are the spins alone, without the orbital moment, which opposes the spin and is usually as large or larger. The real moments on plutonium, and their order, may be quite different, and in many such metals they vanish. With five 5f electrons plutonium's real moment is about 1 μB at most, and with six it is zero, so a larger spin here doesn't mean a larger real moment.", "Plutonium has no stable isotope, so this crystal is radioactive.", "DFT can miss strong correlation in the 5f bands of plutonium, so the real states at the Fermi level may be quite different.", "r²SCAN can give a metal moments that are too large, or that the real one lacks, and can choose the wrong order."], "values": {"formation_energy_eV_per_atom": -0.219, "energy_above_hull_meV_per_atom": 0, "cohesive_energy_eV_per_atom": 4.64, "band_gap_eV": 0.0, "states_at_fermi_level_per_eV_per_atom": 0.92, "unenhanced_sommerfeld_coefficient_mJ_per_K2_per_mol_of_atoms": 2.16, "density_g_per_cm3": 11.16, "volume_Å3_per_atom": 13.32, "magnetic_order": "ferrimagnetic", "kind_of_order_is_decided_in_this_method": true, "net_moment_μB_per_formula_unit": 2.93, "formation_energy_with_spin_orbit_eV_per_atom": -0.234, "band_gap_with_spin_orbit_eV": 0.0, "states_at_fermi_level_with_spin_orbit_per_eV_per_atom": 1.02, "dimensions_of_bonding": 3, "is_polar": false, "nearest_neighbours_Å": {"Ni–Ni": 2.41, "Pu–Ni": 2.8}, "neighbours": {"Pu": "18 Ni (6 at 2.80 and 12 at 3.12 Å)", "Ni1": "9 Ni (6 at 2.41 and 3 at 2.80 Å) and 3 Pu at 2.80 Å", "Ni2": "8 Ni (4 at 2.41 and 4 at 2.43 Å) and 4 Pu at 3.12 Å [icosahedron]"}, "shortest_distances_of_other_pairs_Å": {"Pu–Pu": 3.91}, "lowest_mixture_of_other_formulas": [{"formula": "Pu2Ni7", "space_group": "R-3m", "share_of_atoms": 0.75, "formation_energy_eV_per_atom": -0.242, "structure_is_by_analogy": true}, {"formula": "Ni", "share_of_atoms": 0.25}]}, "measured": ["Measured at an unlisted temperature: a = 4.875 Å and c = 3.970 Å (Runnalls, Canadian Journal of Chemistry 34, 133, 1956; COD 1522813). The relaxed volume is 2.2% smaller.", "Measured: density 10.8 g/cm³ (CaZn5 type, X-ray).", "Measured: volume 13.62 Å³/atom (diffraction)."], "structure": {"cell": {"a": 4.858, "c": 3.911}, "sites": [["Pu", "1a", 0, 0, 0], ["Ni", "2c", "1/3", "2/3", 0], ["Ni", "3g", 0.5, 0, 0.5]], "relaxed_in": "r²SCAN", "before_relaxation": {"source": "a measured one from the Crystallography Open Database", "space_group": "P6/mmm", "cell": {"a": 4.875, "c": 3.97}, "sites": [["Pu", "1a", 0, 0, 0], ["Ni", "2c", "1/3", "2/3", 0], ["Ni", "3g", 0.5, 0, 0.5]]}}, "notes_on_the_results": {"notes": ["The formation energy is relative to distorted δ-Pu (not its usual form, antiferromagnetic in r²SCAN, unlike the real metal) and ferromagnetic fcc Ni.", "Learned potentials relaxed some other structures of this formula and put them higher, and DFT didn't calculate them. The nearest is in space group F-43m, and is estimated to lie about 90 meV per atom higher.", "The relaxed crystal is itself among the listed phases, and the Materials Project or the COD lists a sample in its space group."]}, "run_times": {"relaxation_and_ground_state": ["r²SCAN single point, 6 runs (spin-polarised): from 16 s (6 atoms, 150 k-points) to 68 s (6 atoms, 1,300 k-points) on 4 vCPUs (AMD EPYC), summing to 3.3 min.", "r²SCAN single point, 4 runs (spin-polarised): from 33 s (12 atoms, 320 k-points, light settings) to 8.7 min (12 atoms, 600 k-points) on 16 vCPUs (AMD EPYC), summing to 14 min.", "r²SCAN relaxation, 2 runs (spin-polarised, 5 steps): 40 s (6 atoms, 640 k-points) and 1.9 min (12 atoms, 256 k-points) on 16 vCPUs (AMD EPYC).", "r²SCAN single point with band energies (6 atoms, 1,300 k-points, bands at 234 k-points, spin-polarised): 24 s on 16 vCPUs (AMD EPYC).", "r²SCAN single point with density of states (6 atoms, 288 k-points, 2,304-point k-mesh for the density of states, spin-polarised): 39 s on 4 vCPUs (AMD EPYC).", "r²SCAN+SOC single point with density of states (6 atoms, 288 k-points, 2,304-point k-mesh for the density of states): 54 s on 16 vCPUs (AMD EPYC).", "Together these used 5.0 vCPU-hours."]}}